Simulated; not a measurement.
{"material": "amorphous SiO₂/largely crystalline HfO₂ with an oxide layer of 50% Ba and 50% Y", "family": "dipole layers between amorphous silica and largely crystalline hafnia", "design": {"dopant": "Y", "codopant": "Ba", "share": 50}, "added_cations_1e14_per_cm2": {"Ba": 3.63, "Y": 3.63}, "method": "Learned potentials made this structure. NEP89 quenched the two films, and PET-MAD relaxed them, and then, with every mass set to 25 u, melted the middle of the stack at 5000 K, held it at 3200 K for 4.5 ps, cooled it to 1400 K in 9 ps and then to 100 K, and relaxed it. r²SCAN at 500 eV (PAW, Γ point, dipole correction) then relaxed it for up to 12 steps, towards 0.12 eV/Å. Atoms tagged 0 stayed where the potentials put them, and those tagged 2 moved as one body. The undoped stacks' and crystalline oxides' values were calculated beforehand in the DFT code, with the same PAW files. A threshold shift is the vacuum step of a blank, which is the same stack with a layer of HfO₂, less this stack's.", "check_against_measurements": "This method missed its check: for six elements, differences between mean shifts were 0.32 V off, where 0.25 was allowed and predicting no change gives 0.44. That supports a large change's direction, and not its size. The other quantities are unchecked. No measured shift was compared for Ba. Measured with Y alone, in other stacks: −0.14 V for 0.1 nm of its oxide, and −0.22 V for 0.7 nm (Zheng et al., IEEE Transactions on Electron Devices, 2022).", "limits": "There is no silicon channel, gate metal or fixed charge, and the layer was put at the interface by hand. The potentials have no explicit long-range electrostatics. PET-MAD's energies favour large dipoles more than r²SCAN's do, so it probably exaggerates differences between layers. The slab's free faces can set its gap. The melt's height is fixed by an assumed volume for each oxide, which the added thickness mostly repeats.", "note": "This is one small glass. Its step scatters from glass to glass by 0.6 to 1.2 V, depending on the layer, so only the mean of many is a prediction. A state's shares are as the DFT code divides it among the atoms, and another division would give other shares.", "zero_of_the_shifts": "The blank only adds HfO₂ to HfO₂, which should shift nothing, yet its vacuum step lies 0.26 ± 0.05 V from that of the stack with no layer, for an unknown cause. So the zero of these shifts is unsure by about that much, and those from the blank were mostly more negative than the measured ones.", "threshold_shift_of_all_cells_V": {"mean": -1.091, "standard_error": 0.063, "cells": 128, "mean_from_the_stack_with_no_layer": -0.827}, "r2SCAN": {"vacuum_step_hafnia_less_silica_eV": -0.617, "slab_gap_eV": 4.194, "highest_filled_state_shares": {"Si": 0.0, "O": 0.95, "Hf": 0.05, "Ba": 0.0, "Y": 0.0}, "lowest_empty_state_shares": {"Si": 0.04, "O": 0.57, "Hf": 0.07, "Ba": 0.15, "Y": 0.17}, "threshold_shift_V": -1.01, "largest_force_left_eV_per_angstrom": 0.104, "dopants": {"Ba": {"effective_coordination_number": 6.54, "oxygen_bond_angstrom": 2.766, "share_of_its_oxygens_on_Si": 0.75, "share_of_its_oxygens_on_Hf": 0.3}, "Y": {"effective_coordination_number": 5.1, "oxygen_bond_angstrom": 2.263, "share_of_its_oxygens_on_Si": 0.53, "share_of_its_oxygens_on_Hf": 0.53}}, "Si_O_Si_bridges": 41, "oxygens_on_one_Si": 14, "O_O_bonds": 0}, "structure_from_the_learned_potentials": {"cell_angstrom": [10.5, 10.5, 30.0], "elements": "Si Si O O Si O O Si O Si Si Si O O O O Si Si O O O O Si O O O O O Si O Si O O O O O Si O Si O Si O O O O O O O O O Si O Si Si Si Si O Si O O O O O Si Si O O O O O O Si O O O O O O Hf O O O O O Hf O O Hf O Hf O O Hf O O O Hf Hf O Hf Hf O O Hf O O O O Hf Hf O Hf Hf Hf O O O O Hf O O O O O O O Hf O Hf Hf O O Hf O O O O Hf Hf Hf O Hf O O Ba O Ba O Ba O O Ba Y O Y O O O Y O O Y", "tags": "100111101110010111010010101001011010100111000111111010001110000100111010112212212112222221111121121222211212222121211112221111112122212121211122111111111111111111", "positions_angstrom": [[4.884, 0.305, 14.524], [10.06, 7.42, 6.55], [2.42, 7.739, 7.688], [3.813, 8.038, 9.98], [9.858, 3.822, 16.143], [0.732, 3.512, 9.694], [6.398, 3.477, 10.71], [6.4, 3.985, 7.096], [5.295, 10.061, 10.636], [3.088, 1.395, 12.244], [8.945, 0.87, 12.009], [7.18, 6.887, 6.244], [9.618, 8.591, 7.602], [4.14, 0.442, 13.046], [2.889, 2.609, 8.612], [0.565, 9.468, 10.013], [10.312, 3.331, 10.986], [7.482, 4.408, 9.908], [6.654, 5.325, 6.154], [7.313, 5.938, 10.401], [2.307, 5.9, 5.893], [6.117, 7.909, 5.513], [4.95, 3.882, 11.406], [0.992, 3.598, 7.087], [4.173, 4.577, 10.167], [8.722, 7.001, 5.684], [9.083, 7.778, 10.957], [6.251, 1.048, 8.66], [8.091, 9.01, 7.967], [3.64, 0.682, 15.587], [3.432, 8.661, 8.539], [2.322, 0.696, 10.94], [1.902, 9.055, 14.284], [0.709, 1.144, 8.534], [3.999, 2.612, 11.709], [4.889, 4.062, 7.666], [7.679, 7.093, 11.485], [2.571, 5.163, 8.367], [4.986, 8.916, 6.138], [0.979, 7.966, 12.124], [1.596, 0.155, 9.553], [9.658, 9.906, 12.247], [0.806, 8.001, 5.646], [0.138, 6.085, 7.311], [6.625, 2.439, 6.515], [8.665, 1.515, 13.431], [7.557, 0.844, 11.135], [8.863, 3.947, 10.58], [0.284, 4.077, 12.305], [7.921, 6.641, 13.017], [2.297, 7.972, 13.136], [2.778, 10.134, 8.531], [10.333, 8.772, 11.28], [1.266, 2.675, 8.421], [3.678, 4.028, 8.733], [6.469, 0.862, 7.036], [5.27, 4.722, 12.718], [4.779, 8.6, 11.155], [6.199, 7.886, 11.57], [7.447, 4.266, 8.296], [7.717, 10.283, 6.979], [4.834, 8.659, 7.744], [3.55, 8.438, 5.452], [6.668, 0.153, 9.973], [1.484, 5.181, 7.141], [7.299, 7.582, 7.729], [1.991, 1.933, 13.323], [7.672, 9.477, 9.448], [10.044, 1.734, 11.186], [5.354, 0.035, 6.111], [3.771, 8.308, 12.432], [2.321, 7.546, 6.074], [10.338, 4.926, 15.023], [4.949, 0.992, 20.389], [3.621, 4.357, 24.497], [6.066, 7.852, 24.545], [7.664, 0.988, 20.755], [6.386, 6.1, 22.733], [7.503, 0.852, 23.013], [2.829, 9.531, 18.947], [3.665, 6.097, 22.537], [2.478, 6.127, 18.846], [2.504, 7.846, 20.892], [8.92, 9.599, 22.536], [7.503, 4.351, 23.019], [8.874, 7.852, 24.494], [3.62, 0.853, 24.488], [2.254, 7.849, 23.015], [6.061, 0.847, 24.538], [1.054, 4.534, 19.213], [2.455, 0.961, 20.862], [10.374, 1.984, 19.416], [9.482, 9.5, 17.556], [6.122, 1.295, 14.815], [8.868, 0.854, 24.489], [9.738, 10.099, 15.657], [1.291, 7.941, 19.142], [10.168, 6.1, 24.122], [0.025, 6.504, 19.547], [2.254, 4.351, 23.019], [4.919, 9.598, 24.116], [6.385, 2.602, 22.731], [1.14, 9.6, 22.735], [3.348, 2.194, 16.94], [2.471, 4.357, 20.897], [6.065, 4.347, 24.548], [2.498, 2.789, 18.829], [8.913, 2.605, 22.537], [4.917, 6.098, 24.124], [2.251, 0.852, 23.017], [3.664, 2.608, 22.538], [8.794, 5.964, 20.461], [7.506, 7.849, 23.018], [3.829, 2.694, 20.416], [1.135, 6.099, 22.728], [7.538, 2.806, 18.871], [7.691, 5.805, 18.811], [5.014, 7.625, 20.284], [8.806, 2.687, 20.43], [8.872, 4.357, 24.494], [3.667, 9.597, 22.532], [1.134, 2.6, 22.727], [0.106, 9.662, 19.31], [5.474, 6.556, 17.609], [4.882, 4.398, 19.896], [10.162, 4.289, 20.562], [1.352, 0.791, 19.187], [7.704, 7.654, 20.707], [10.167, 9.599, 24.124], [3.77, 6.063, 20.42], [0.816, 7.848, 24.544], [0.81, 0.852, 24.546], [4.916, 2.6, 24.124], [2.92, 3.618, 15.75], [0.815, 4.348, 24.545], [7.662, 4.341, 21.0], [3.624, 7.851, 24.487], [4.178, 9.514, 20.405], [10.165, 2.6, 24.122], [6.669, 7.638, 18.826], [5.736, 9.57, 18.863], [6.581, 0.995, 19.032], [6.39, 9.598, 22.725], [8.914, 6.102, 22.536], [10.076, 7.478, 14.796], [2.398, 6.488, 13.807], [3.592, 8.563, 16.656], [1.715, 0.896, 17.191], [7.933, 4.021, 13.292], [5.11, 2.277, 17.954], [0.032, 4.249, 17.553], [5.451, 6.831, 14.109], [8.17, 1.336, 15.59], [8.024, 0.425, 17.657], [1.182, 0.615, 15.008], [5.235, 9.255, 14.821], [0.731, 8.202, 17.222], [8.205, 3.645, 16.089], [6.292, 4.399, 18.073], [8.15, 8.143, 17.524], [10.38, 2.377, 15.568], [1.702, 4.238, 13.979]]}, "structure_after_r2SCAN": {"cell_angstrom": [10.5, 10.5, 30.0], "elements": "Si Si O O Si O O Si O Si Si Si O O O O Si Si O O O O Si O O O O O Si O Si O O O O O Si O Si O Si O O O O O O O O O Si O Si Si Si Si O Si O O O O O Si Si O O O O O O Si O O O O O O Hf O O O O O Hf O O Hf O Hf O O Hf O O O Hf Hf O Hf Hf O O Hf O O O O Hf Hf O Hf Hf Hf O O O O Hf O O O O O O O Hf O Hf Hf O O Hf O O O O Hf Hf Hf O Hf O O Ba O Ba O Ba O O Ba Y O Y O O O Y O O Y", "tags": "100111101110010111010010101001011010100111000111111010001110000100111010112212212112222221111121121222211212222121211112221111112122212121211122111111111111111111", "positions_angstrom": [[4.701, 0.244, 14.488], [10.06, 7.42, 6.55], [2.42, 7.739, 7.688], [3.778, 8.009, 9.965], [9.672, 3.839, 15.97], [0.731, 3.499, 9.696], [6.348, 3.434, 10.68], [6.4, 3.985, 7.096], [5.248, 10.029, 10.609], [3.014, 1.384, 12.206], [8.902, 0.828, 11.974], [7.18, 6.887, 6.244], [9.618, 8.591, 7.602], [4.02, 0.378, 12.985], [2.889, 2.609, 8.612], [0.518, 9.44, 9.954], [10.263, 3.285, 10.949], [7.436, 4.37, 9.903], [6.654, 5.325, 6.154], [7.268, 5.886, 10.427], [2.307, 5.9, 5.893], [6.117, 7.909, 5.513], [4.91, 3.844, 11.402], [0.992, 3.598, 7.087], [4.15, 4.576, 10.17], [8.722, 7.001, 5.684], [9.015, 7.748, 10.91], [6.251, 1.048, 8.66], [8.091, 9.01, 7.967], [3.432, 0.644, 15.496], [3.432, 8.661, 8.539], [2.26, 0.67, 10.912], [1.743, 9.032, 14.17], [0.709, 1.144, 8.534], [3.966, 2.564, 11.659], [4.889, 4.062, 7.666], [7.61, 7.08, 11.471], [2.571, 5.163, 8.367], [4.986, 8.916, 6.138], [0.926, 7.891, 12.017], [1.565, 0.128, 9.53], [9.631, 9.865, 12.199], [0.806, 8.001, 5.646], [0.138, 6.085, 7.311], [6.625, 2.439, 6.515], [8.608, 1.471, 13.387], [7.506, 0.809, 11.127], [8.82, 3.87, 10.51], [0.176, 4.059, 12.265], [7.85, 6.656, 13.006], [2.209, 7.927, 13.071], [2.778, 10.134, 8.531], [10.284, 8.728, 11.212], [1.266, 2.675, 8.421], [3.678, 4.028, 8.733], [6.469, 0.862, 7.036], [5.235, 4.675, 12.713], [4.722, 8.574, 11.155], [6.141, 7.861, 11.542], [7.447, 4.266, 8.296], [7.717, 10.283, 6.979], [4.834, 8.659, 7.744], [3.55, 8.438, 5.452], [6.623, 0.124, 9.965], [1.484, 5.181, 7.141], [7.299, 7.582, 7.729], [1.904, 1.946, 13.249], [7.647, 9.465, 9.438], [10.001, 1.688, 11.145], [5.354, 0.035, 6.111], [3.7, 8.256, 12.408], [2.321, 7.546, 6.074], [10.166, 4.978, 14.9], [4.602, 0.927, 20.219], [3.244, 4.324, 24.304], [5.69, 7.818, 24.352], [7.302, 0.963, 20.571], [6.009, 6.066, 22.54], [7.126, 0.818, 22.82], [2.484, 9.496, 18.782], [3.289, 6.063, 22.344], [2.138, 6.106, 18.667], [2.162, 7.806, 20.712], [8.543, 9.566, 22.343], [7.127, 4.317, 22.826], [8.497, 7.818, 24.301], [3.243, 0.819, 24.295], [1.878, 7.815, 22.822], [5.685, 0.814, 24.345], [0.72, 4.525, 19.086], [2.09, 0.946, 20.675], [10.023, 1.941, 19.236], [9.166, 9.442, 17.382], [5.939, 1.236, 14.759], [8.491, 0.82, 24.296], [9.491, 10.11, 15.526], [0.946, 7.904, 18.982], [9.791, 6.066, 23.929], [-0.325, 6.476, 19.398], [1.878, 4.317, 22.826], [4.543, 9.564, 23.923], [6.008, 2.568, 22.538], [0.763, 9.567, 22.542], [3.06, 2.155, 16.814], [2.114, 4.317, 20.715], [5.688, 4.313, 24.355], [2.162, 2.738, 18.663], [8.537, 2.571, 22.344], [4.54, 6.064, 23.931], [1.875, 0.818, 22.824], [3.288, 2.574, 22.345], [8.423, 5.931, 20.272], [7.13, 7.816, 22.825], [3.484, 2.631, 20.246], [0.759, 6.065, 22.535], [7.224, 2.744, 18.637], [7.349, 5.77, 18.601], [4.655, 7.561, 20.01], [8.45, 2.656, 20.236], [8.495, 4.324, 24.301], [3.291, 9.564, 22.339], [0.758, 2.566, 22.534], [-0.233, 9.62, 19.13], [5.185, 6.516, 17.302], [4.511, 4.366, 19.72], [9.788, 4.258, 20.383], [1.006, 0.764, 18.994], [7.337, 7.626, 20.476], [9.79, 9.565, 23.931], [3.412, 6.027, 20.251], [0.44, 7.814, 24.351], [0.434, 0.818, 24.353], [4.54, 2.566, 23.93], [2.802, 3.654, 15.68], [0.438, 4.314, 24.352], [7.281, 4.302, 20.789], [3.247, 7.817, 24.294], [3.84, 9.463, 20.218], [9.789, 2.567, 23.928], [6.341, 7.596, 18.58], [5.395, 9.526, 18.648], [6.244, 0.937, 18.855], [6.014, 9.565, 22.532], [8.537, 6.068, 22.343], [9.892, 7.509, 14.633], [2.309, 6.466, 13.777], [3.255, 8.468, 16.513], [1.414, 0.852, 17.008], [7.913, 4.037, 13.192], [4.777, 2.221, 17.854], [-0.242, 4.234, 17.413], [5.389, 6.769, 14.197], [7.954, 1.343, 15.503], [7.728, 0.36, 17.517], [0.929, 0.594, 14.842], [5.042, 9.198, 14.795], [0.423, 8.15, 17.055], [8.038, 3.622, 15.867], [5.922, 4.351, 17.949], [7.824, 8.096, 17.281], [10.286, 2.444, 15.384], [1.562, 4.239, 13.949]]}, "run_times": ["melt and quench of 2 cells with the learned potential PET-MAD, 64 runs (162 atoms): 2,029 to 4,530 s each on 4 vCPUs (AMD EPYC, Intel Xeon).", "r²SCAN relaxation, 128 runs (162 atoms): 105 to 1,453 s each on 16 vCPUs (AMD EPYC, Intel Xeon).", "HSE06 single point, 4 runs (162 atoms): 361 to 460 s each on 16 vCPUs (AMD EPYC)."]}